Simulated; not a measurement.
{"formula": "LaPdBi", "space_group": "F-43m", "property": "relaxed structure and ground state", "method": {"name": "vdW-DF2", "program": "VASP 6.6.1", "in_general": "The crystal is relaxed with density functional theory in VASP, a plane-wave PAW code, using vdW-DF2, a nonlocal van der Waals functional, with spin. DFT starts from a learned potential's guess (PET-MAD or PET-OMat) where that lies near the starting structure, and from the starting structure too where the guess goes far. A few collinear magnetic orders are tried wherever a moment survives, and the relaxation keeps the starting symmetry unless such an order lowers it. All this is at 0 K, for perfectly ordered crystals, without zero-point energy, spin–orbit coupling or a Hubbard U. VASP gives the energies, forces and stresses, and our own optimiser moves the atoms and the cell, with the stress corrected for the finite cutoff."}, "values": {"volume_Å3_per_atom": 30.88, "density_g_per_cm3": 8.14, "formation_energy_eV_per_atom": -0.972, "band_gap_eV": 0.0, "magnetic_order": "none"}, "structure": {"cell": {"a": 7.183}, "sites": [["La", "4a", 0, 0, 0], ["Pd", "4c", 0.25, 0.25, 0.25], ["Bi", "4b", 0.5, 0.5, 0.5]], "relaxed_in": "vdW-DF2", "starting_structure": "a calculated one from the Materials Project", "before_relaxation": {"space_group": "F-43m", "cell": {"a": 6.925}, "sites": [["La", "4a", 0, 0, 0], ["Pd", "4c", 0.25, 0.25, 0.25], ["Bi", "4b", 0.5, 0.5, 0.5]]}}, "notes_on_the_results": {"notes": ["Relaxed LaPdBi: space group F-43m, 3 atoms in the primitive cell, 30.88 Å³ per atom, 8.14 g/cm³", "Neighbours: La has 4 Pd at 3.11 Å and 6 Bi at 3.59 Å. Pd has 4 La at 3.11 Å and 4 Bi at 3.11 Å. Bi has 4 Pd at 3.11 Å and 6 La at 3.59 Å.", "Formation energy: −0.972 eV per atom, from double hcp La (space group P6_3/mmc), fcc Pd (space group Fm-3m, ferromagnetic in vdW-DF2, unlike the real metal) and rhombohedral Bi (space group R-3m).", "Magnetism: no moments. No lower state came from starting with parallel spins.", "Band gap (vdW-DF2): none, or under 0.05 eV, as the valence and conduction bands touch or nearly do. The density of states at the Fermi level, averaged over about 0.1 eV, is under 0.02 per eV per atom."]}, "run_times": {"this_calculation": ["VASP, vdW-DF2 single point, 3 runs (3 atoms, light settings): from 23 s (7×7×7 k-mesh) to 32 s (7×7×7 k-mesh, spin-polarised) on 16 vCPUs (AMD EPYC), summing to 87 s.", "The learned potential PET-OMat, finite-difference Hessian to precondition DFT's relaxation, 2 runs (3 atoms): 8 s each on 4 vCPUs (Intel Xeon).", "VASP, vdW-DF2 relaxation, 2 runs (3 atoms, 3 steps): 70 s (6×6×6 k-mesh) and 2.7 min (11×11×11 k-mesh) on 16 vCPUs.", "VASP, vdW-DF2 single point with band energies (3 atoms, 8×8×8 k-mesh, bands at 211 k-points): 1.8 min on 16 vCPUs (AMD EPYC).", "Together these used 1.9 vCPU-hours."]}}